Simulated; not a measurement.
{"property": "adsorption energy", "adsorbate": "SF6", "adsorbate_name": "sulfur hexafluoride", "adsorbate_formula": "F6S", "surface": "bare θ-TaN(0001), ending in Ta", "series": ["Adsorption of fluorinating gases on bare θ-TaN(0001), ending in Ta, changing the gas", "Adsorption of the compounds MF6 on bare θ-TaN(0001), ending in Ta, changing the central atom M"], "definition": "The energy of the slab with one adsorbate, less those of the relaxed clean slab and the free adsorbate, so that a negative one means binding. It has no zero-point, thermal or spin–orbit term.", "method": "Plane-wave PAW DFT, with a dipole correction and Gaussian smearing of 0.2 eV, extrapolated to none. r²SCAN+rVV10 relaxed the slabs at a cutoff of 570 eV with a shifted 2×2 mesh, and their energies are single points with a shifted 3×3 mesh. rev-vdW-DF2 and vdW-DF2 each relaxed the lowest structure and its references again, with no search of its own (so a looser form may be lower in it) and with the slab scaled to its own lattice, at 510 eV (570 for vdW-DF2). The free adsorbate is in a box, at Γ with 0.01 eV of smearing. The DFT code's cutoffs are the middle of a smooth edge, and its single points have its search for lower electronic states. The slab's runs have no spin.", "slab": "The slab was cut from the bulk crystal, with 7 atomic layers, and Ta outermost on both sides. The lowest 3 are held at the bulk's places. Its cell has 48 Ta and 36 N, and one adsorbate on one side, which is 1.12 per nm².", "search": "The learned potential PET-MAD with D3 and another learned potential proposed poses from 240 starts and 48 further moves. DFT took a few steps in 7 trials, and went on to relax 3. The search was for the whole molecule, and didn't look for its reactions, whose products may lie much lower. Starts were put in contact, so a barrier may lie between the gas and a structure here.", "known_errors": "Against 5 measured energies of small molecules on RuO₂, IrO₂ and TiN, r²SCAN+rVV10 failed our check. It missed them by 0.47 eV on average (41% of their mean), mostly binding too strongly. The other methods' errors in the energies were 31% in rev-vdW-DF2, 17% in vdW-DF2 and 36% in RPBE. None of those adsorbates had F or S. Against the RPA on its own structures, on Cu, Ru, Mo and TiN, r²SCAN+rVV10 bound molecules more strongly by 0.42 eV on average (44%, in 38 cases), and atoms and radicals by 0.45 eV (12%, in 17). rev-vdW-DF2 did so by 21% and 13%. In 70 random cases, two searches that were at least as thorough as this one differed by over 0.05 eV in five (by up to 1.2 eV, or about 50%), and in a sixth only one of them found a minimum with the molecule whole. So a lower structure is missed in a few per cent or more. In 25 cases, 1.3 to 2 times the area moved the energy by 0.02 eV on average (1%), and 0.19 at most. On ten metallic faces two more held layers moved CO's and O's energies by 0.06 eV on average (2%), and by 0.13 at most.", "notes": ["θ-TaN has the structure of WC, and isn't the usual hexagonal phase, ε. Barrier films are mostly cubic or amorphous.", "The energies here count from a higher, metastable form."], "adsorption_energy_eV": {"r²SCAN+rVV10": -0.25, "rev-vdW-DF2": -0.18, "vdW-DF2": null}, "why_null": {"vdW-DF2": "It didn't keep this form in that functional. It is split into F3S (with no bond to the surface) and 3 × F (bonded to the surface's Ta). Within the adsorbate 3 S–F bonds opened."}, "agreement": "The 2 functionals agree on the sign. They span 0.07 eV, or 28% of r²SCAN+rVV10's value.", "lower_product_from_another_start": {"about": "So in r²SCAN+rVV10 the whole adsorbate is at best metastable. The barrier to this wasn't calculated and may be high, and other products may lie lower.", "binding": "It is split into FS (bonded to the surface's Ta) and 5 × F (bonded to the surface's Ta). Within the adsorbate 5 S–F bonds opened.", "energy_from_the_same_zero_eV": {"r²SCAN+rVV10": -17.86, "rev-vdW-DF2": -16.74, "vdW-DF2": null}, "why_null": {"vdW-DF2": "It didn't keep this form in that functional. It is split into S (bonded to the surface's Ta) and 6 × F (bonded to the surface's Ta). Within the adsorbate 6 S–F bonds opened."}}, "in_r²SCAN+rVV10": {"geometry": {"about": "A bond here is a distance within 0.4 Å of the sum of two covalent radii, or 0.3 Å with H.", "binding": "No atom of it is within bonding distance of the surface, and it has no ordinary hydrogen bond.", "pair_that_comes_nearest_to_a_bond_ang": {"adsorbate F to surface Ta": 3.45}, "height_of_its_lowest_F_over_the_outermost_Ta_ang": 3.43, "its_most_changed_bonds_free_and_adsorbed_ang": {"S–F": [[1.574, 1.58], [1.574, 1.579], [1.574, 1.579], [1.574, 1.572]]}, "largest_move_in_the_slab_but_for_H_ang": {"Ta": 0.0}, "shortest_distance_to_its_periodic_images_ang": 7.76}, "parts_of_the_energy_eV": {"straining_the_slab": 0.0, "straining_the_adsorbate": 0.0, "joining_the_two_in_those_shapes": -0.25}, "rVV10's_term_within_the_whole_eV": -0.21, "bader_charges_e": {"net_on_the_adsorbate's_atoms": -0.08}, "dipole_of_the_free_adsorbate_debye": 0.0, "work_function_clean_and_covered_eV": [5.23, 5.04], "d_band_centre_of_the_clean_site_from_the_fermi_level_eV": {"Ta": 1.42}, "structure": {"about": "In Å, from the slab's nearest atom, with z along the outward normal.", "cell_ang": [[10.15, 0.0, 0.0], [-5.075, 8.79, 0.0], [0.0, 0.0, 30.0]], "adsorbate": ["S -1.63 0.01 4.37", "F -0.36 0.03 3.43", "F -2.27 -1.12 3.47", "F -2.31 1.11 3.47", "F -0.94 -1.09 5.26", "F -0.99 1.14 5.26", "F -2.89 -0.01 5.30"], "nearest_atoms_of_the_slab": ["Ta 0.00 0.00 0.00", "Ta -2.54 1.47 0.00", "Ta -2.54 -1.46 0.00", "Ta 0.00 2.93 0.00", "Ta 0.00 -2.93 0.00", "Ta -5.08 0.00 0.00", "Ta 2.54 1.47 0.00", "Ta 2.54 -1.47 0.00", "Ta -2.54 -4.39 0.00", "Ta -2.54 4.39 0.00"]}}, "as_the_other_functionals_relaxed_it": {"rev-vdW-DF2": {"lattice_longer_by_percent": 0.3, "distance_from_its_F_to_Ta_ang": 3.52}}, "orbital_levels_from_the_vacuum_eV": {"about": "An empty level within 1.2 eV of the vacuum is left out.", "r²SCAN+rVV10": {"free_adsorbate": {"highest_filled": -10.69, "lowest_empty": -2.46}}}, "runs_below": "They are those on the slab with its adsorbate, and any that ran out of memory. The references' had like inputs, and are left out with their warnings. The first steps were stopped after six on purpose, which the DFT code can call a failure.", "run_times": ["relaxations with a learned potential, and not DFT (91 atoms): 27 s on one shared H100.", "search for poses with the learned potential PET-MAD-S 1.6.0 and D3 (91 atoms): 879 s on 16 vCPUs (AMD EPYC).", "r²SCAN+rVV10 first steps from several poses in the DFT code, 3 runs (91 atoms): 516 to 2,054 s each on 8 vCPUs (Intel Xeon).", "r²SCAN+rVV10 relaxation, 3 runs (91 atoms): 613 to 1,188 s each on 8 vCPUs (AMD EPYC, Intel Xeon).", "run in the DFT code that needed more memory, 2 runs: 762 to 1,212 s each on 8 vCPUs (AMD EPYC, Intel Xeon).", "r²SCAN+rVV10 single point (91 atoms): 502 s on 16 vCPUs (Intel Xeon).", "r²SCAN+rVV10 single point, 2 runs (91 atoms): 1,144 to 1,378 s each on 8 vCPUs (Intel Xeon).", "rev-vdW-DF2 relaxation, 2 runs (91 atoms): 238 to 299 s each on 8 vCPUs (Intel Xeon).", "rev-vdW-DF2 single point, 2 runs (91 atoms): 236 to 474 s each on 8 vCPUs (Intel Xeon).", "vdW-DF2 relaxation, 2 runs (91 atoms): 782 to 1,185 s each on 8 vCPUs (Intel Xeon).", "vdW-DF2 single point, 2 runs (91 atoms): 247 to 548 s each on 8 vCPUs (Intel Xeon)."]}